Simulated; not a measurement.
{"formula": "RhI2Cl", "space_group": "C2/m", "property": "band gap", "method": {"name": "HSE06, without phonons or spin–orbit coupling, but for the values that name the coupling", "program": "dft", "known_error": "In our tests on 13 compounds of Ru, Rh or Os without moments, to which it gave under 2.3 eV, HSE06's gap was always wider than the measured one, by 0.35 eV on average."}, "notes": ["HSE06's band edges were sought on its k-mesh, at points where the ground state's bands lie at or near their edges, and where its own levels pointed to a narrower gap. So a place that symmetry doesn't fix is usually taken from those bands, and is only rough.", "The change that spin–orbit coupling makes to the gap is from HSE06 made self-consistent with it.", "Coordinates of k are in the reciprocal axes of the conventional cell."], "structure": {"cell": {"a": 6.677, "b": 11.107, "c": 6.715, "beta": 108.03}, "sites": [["Rh", "4g", 0, 0.1604, 0], ["I", "8j", 0.2431, 0.3259, 0.2334], ["Cl", "4i", 0.2001, 0, 0.211]], "relaxed_in": "r²SCAN+rVV10", "starting_structure": "a calculated one, made by putting other elements into a structure from the Materials Project or the Crystallography Open Database and relaxing it with the learned potential PET-OMat"}, "values": {"band_gap_eV": 1.82, "gap_type": "indirect", "valence_top_at": "near k = (0.26, 1, −0.22)", "conduction_bottom_at": "near k = (0.06, 1, 0.41)", "least_direct_gap_eV": 2.13, "least_direct_gap_at": "near k = (0.25, 1, −0.25)", "band_gap_with_spin_orbit_eV": 1.8, "least_direct_gap_with_spin_orbit_eV": 2.11}, "ground_state": {"method": "r²SCAN+rVV10", "program": "dft", "energy_above_hull_meV_per_atom": 13, "band_gap_eV": 1.03, "band_gap_with_spin_orbit_eV": 1.03, "magnetic_order": "none"}, "run_times": {"this_property": ["HSE06 single point with band energies, 2 runs (8 atoms): 16 s (3×3×3 k-mesh, bands at 3 k-points) and 44 s (64 k-points, bands at 4 k-points) on 16 vCPUs (Intel Xeon).", "HSE06+SOC single point with band energies (8 atoms, 3×3×3 k-mesh, bands at 3 k-points): 46 s on 16 vCPUs (AMD EPYC).", "Together these used 28 vCPU-minutes."]}}